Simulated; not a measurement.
{"subject": "A step of wet etching: the Ge–Ge bond of Ge(OH)₂F–GeH₃, attacked in water by HF₂⁻, with 3 further water molecules", "context": "The cluster is a free molecule that stands for one site of germanium, with no lattice to hold it. The etchant is met in buffered and dilute HF. Clusters and etchants are crossed systematically, so this needn't be a workable etch, and one step's rate isn't a film's etch rate.", "cluster_smiles": "[OH][Ge:1]([OH])([F])[GeH3:2]", "etchant_smiles": "[F-:3].F", "numbered_atoms": "1 is the centre, 2 leaves it, and 3 or an atom like it attacks. Protons on N, O, S and halogens are free to move, so the names are of the starting forms.", "total_charge": -1, "method": {"search": "A learned potential (OrbMol-v2), with a correction for the solvent that we fitted to DFT, searched at random for the complexes, intermediates and saddles, with protons passing directly or by way of the other molecules. It kept only paths on which the named etchant breaks the named bond, though a water may bind the centre too, and which leave the cluster's other bonds whole. So an attack by another of the molecules, on another bond or on a capping group may be faster. Most of that search ran on a quicker network that we taught to copy the potential, which then refined the lowest. All structures are closed shells, so no path by way of radicals, or of the solid's own electrons and holes, was searched.", "structures_and_vibrations": "B3LYP-D4 in PySCF, in a C-PCM continuum of water with SMD's radii (but at least 2 Å for metals), then converged the lowest candidates, followed each saddle downhill to both its ends by relaxations in short steps, and gave the vibrations, by differences of its forces. Its basis is def2-SVP on H to F, and def2-TZVP on heavier atoms without the main groups' f functions, with diffuse functions on N, chalcogens and halogens. Every structure, vibration and energy here is from DFT or beyond. ", "energies": "Final energies are single points by PySCF, in the def2-TZVPD basis with density fitting, in SMD's continuum of water at 25 °C, with SMD18's radii for Br and I and at least 2 Å for each metal. Elements past Kr have def2's scalar-relativistic core potentials, and there is no other relativity, no spin–orbit coupling and no counterpoise correction. The second continuum is C-PCM, with 1.2 times the van der Waals radii (1.32 Å for H, and at least 2.4 Å for metals) and no surface tensions. The values in a vacuum are on the same structures. There most ions with two or more negative charges don't bind their last electrons, which only the basis holds in. CCSD(T) is a composite estimate of its basis limit in a vacuum, with ωB97M-V's solvation energy added: Hartree–Fock in quadruple zeta, MP2's correlation extrapolated from triple and quadruple zeta (both by PySCF), and Psi4's DLPNO-CCSD(T) less its local MP2 in triple zeta, with its normal cut-offs, but for a tight one on pairs and looser ones on triples. The bases are jun-cc-pV(n+d)Z for H, B to F and Al to Cl, cc-pwCVnZ for the d block, and aug-cc-pwCVnZ less its highest diffuse shell for the heavier p block, with core potentials from Cu on. The d block's outer cores and the heavier p block's d shells are correlated, and other cores are frozen. On 14 small reactions of ours, the local approximation was 0.014 eV (0.6% of their mean size) from canonical CCSD(T) on average, and at most 0.04 eV (3%), and bound every complex a little too weakly.", "charges_and_bond_orders": "Charges, Wiberg's bond orders (both in intrinsic atomic orbitals) and frontier levels are ωB97M-V's in SMD. Atoms are numbered by their lines in that point's own structure, and angles are in degrees.", "free_energies": "A free energy adds to each method's energy the zero-point and thermal terms of a rigid rotor and harmonic oscillator, with Grimme's free-rotor entropy for soft modes, at 1 mol/L. Each state is the lowest arrangement that was found for it, with no symmetry number or entropy of conformers, so values are for one bond. Changes of conformer and of hydrogen bonds, the moves of protons away from an intermediate's centre or within the reactants' and products' complexes, and a metal's uptake of water are all taken to be fast.", "barriers_and_rates": "The barrier is the largest rise in free energy along the path, from the separate reactants, their complex, or any intermediate that is reached before that rise's top. B3LYP-D4, with estimated thermal terms, judges which minima off the path are so reached. But where such a minimum seemed deep enough to raise the barrier, and its way in lay within about 30 kJ/mol of that top, ωB97M-V at 25 °C settles it for all methods. Every method's barrier is along the path that is lowest by ωB97M-V, which needn't be its own lowest. Rates are Eyring's, with no tunnelling or recrossing. The continuum is that of pure water at 25 °C at every temperature, which is a rough stand-in for a hot or concentrated bath, and its own entropy is counted in the energy. Bringing molecules together costs a gas's entropy here, so a barrier from the separate reactants probably grows too fast with temperature, by roughly 15 kJ/mol in 100 K, and these rates give no reliable activation energy."}, "known_errors": "These calculations missed their check against measurements, in every method. On 31 measured rates of molecules in water, ωB97M-V's barriers are 13 kJ/mol (17%) off on average, which is over a hundredfold in rate. It orders 49 of 53 clearly different pairs of molecules' rates rightly, but its differences are about as far off as the measured ones are large. Against 19 etch rates of Si, Ge and their compounds, each taken as one site's barrier, it's 27 kJ/mol (30%) off, and orders only 16 of 21 clear pairs rightly, so it doesn't predict selectivities. Its 22 activation energies are 30 kJ/mol (51%) too low on average. No molecule tested an oxidation, fluoride's attack on Si, or any bond of Si or Ge but Si–O, and nothing tested HfO₂, ZrO₂, a low-k film or any III–V compound but AlN. For bonds of Ge, ωB97M-V rightly makes SiGe slower than Si in TMAH, but with a barrier 40 kJ/mol (46%) too high. That of Ge in H₂O₂ is 57 (83%) too high, which wrongly makes it slower than Si there, though it really etches far faster. In our own tests, three new searches in place of the one, with an earlier and less thorough way of following them up, moved 102 barriers by 4 kJ/mol (6%) on average, 13 of them by over 10, and by at most 26. Converging and vibrating the structures again in a triple-zeta basis on every atom moved 21 smaller cases' barriers by 1.2 kJ/mol (1.4%) on average, and by at most 4. The forces leave out the grid's response. Adding it, on a finer grid, moved 34 structures' free energies by 0.3 kJ/mol on average (0.4% of a typical barrier), and by at most 3.", "separate_reactants": {"about": "The zero of every level is the cluster alone at 1 mol/L, and the etchant together with its waters at 1 mol/L, each in the continuum. The etchant's waters are arranged as in a further search, for forms with fewer hydrogen bonds, whose softer vibrations lower the free energy. ", "cluster": {"centre": "Ge2", "centre's_charge": 1.41, "centre's_neighbours": [{"atoms": "Ge2–Ge5", "group": "GeH₃, which leaves", "length_ang": 2.443, "bond_order": 0.9, "charge": 0.3}, {"atoms": "Ge2–O1", "group": "OH", "length_ang": 1.79, "bond_order": 0.78, "charge": -0.87, "hydrogen_bonds_accepted": 0, "angle_from_the_leaving_atom": 120}, {"atoms": "Ge2–O3", "group": "OH", "length_ang": 1.791, "bond_order": 0.78, "charge": -0.87, "hydrogen_bonds_accepted": 0, "angle_from_the_leaving_atom": 121}, {"atoms": "Ge2–F4", "group": "F", "length_ang": 1.803, "bond_order": 0.58, "charge": -0.61, "hydrogen_bonds_accepted": 0, "angle_from_the_leaving_atom": 109}], "highest_filled_eV": -10.371, "lowest_empty_eV": 0.717}, "etchant_with_its_waters": {"molecules": "HF₂⁻ + 3 H₂O", "highest_filled_eV": -11.33, "imaginary_modes_counted_as_real_per_cm": ["52i"]}}, "mechanism": "associative: the centre takes a new group, and the bond breaks afterwards", "lowest_path_found": [{"point": "the reactants' complex", "molecules": "Ge₂H₅O₂F + HF₂⁻ + 3 H₂O", "free_energy_at_25_C_kJ_per_mol": {"ωB97M-V": 27.0, "PBE0-D3(BJ)": 22.9, "r²SCAN-D4": 18.8, "LC-ωPBE-D3(BJ)": 32.1, "ωB97M-V in C-PCM": 18.1}, "energy_without_thermal_terms_by_ωB97M-V_kJ_per_mol": -50.9, "centre": "Ge2", "centre's_charge": 1.37, "centre's_neighbours": [{"atoms": "Ge2–Ge5", "group": "GeH₃, which leaves", "length_ang": 2.432, "bond_order": 0.93, "charge": 0.31}, {"atoms": "Ge2–O1", "group": "OH", "length_ang": 1.781, "bond_order": 0.82, "charge": -0.9, "hydrogen_bonds_accepted": 0, "angle_from_the_leaving_atom": 115}, {"atoms": "Ge2–O3", "group": "OH", "length_ang": 1.781, "bond_order": 0.82, "charge": -0.89, "hydrogen_bonds_accepted": 0, "angle_from_the_leaving_atom": 115}, {"atoms": "Ge2–F4", "group": "F", "length_ang": 1.823, "bond_order": 0.54, "charge": -0.59, "hydrogen_bonds_accepted": 1, "angle_from_the_leaving_atom": 109}]}, {"point": "saddle 1", "what": "Between the two ends of its descents, Ge2–F7 forms.", "unstable_mode_per_cm": "26i", "that_mode_mostly_changes": ["Ge2–F7"], "free_energy_at_25_C_kJ_per_mol": {"ωB97M-V": 34.7, "PBE0-D3(BJ)": 38.3, "r²SCAN-D4": 30.3, "LC-ωPBE-D3(BJ)": 41.7, "ωB97M-V in C-PCM": 27.0}, "energy_without_thermal_terms_by_ωB97M-V_kJ_per_mol": -39.8, "centre": "Ge2", "centre's_charge": 1.39, "centre's_neighbours": [{"atoms": "Ge2–Ge5", "group": "GeH₃, which leaves", "length_ang": 2.433, "bond_order": 0.91, "charge": 0.3}, {"atoms": "Ge2–O1", "group": "OH", "length_ang": 1.797, "bond_order": 0.76, "charge": -0.88, "hydrogen_bonds_accepted": 0, "angle_from_the_leaving_atom": 125}, {"atoms": "Ge2–O3", "group": "OH", "length_ang": 1.809, "bond_order": 0.73, "charge": -0.84, "hydrogen_bonds_accepted": 1, "angle_from_the_leaving_atom": 115}, {"atoms": "Ge2–F4", "group": "F", "length_ang": 1.811, "bond_order": 0.57, "charge": -0.61, "hydrogen_bonds_accepted": 0, "angle_from_the_leaving_atom": 108}, {"atoms": "Ge2–F7", "group": "F", "length_ang": 2.585, "bond_order": 0.1, "charge": -0.63, "hydrogen_bonds_accepted": 2, "angle_from_the_leaving_atom": 80}]}, {"point": "intermediate 1", "what": "an adduct", "molecules": "Ge₂H₅O₂F₂⁻ + HF + 3 H₂O", "free_energy_at_25_C_kJ_per_mol": {"ωB97M-V": 18.1, "PBE0-D3(BJ)": 19.9, "r²SCAN-D4": 7.2, "LC-ωPBE-D3(BJ)": 23.7, "ωB97M-V in C-PCM": 10.1}, "energy_without_thermal_terms_by_ωB97M-V_kJ_per_mol": -63.0, "centre": "Ge2", "centre's_charge": 1.4, "centre's_neighbours": [{"atoms": "Ge2–Ge5", "group": "GeH₃, which leaves", "length_ang": 2.438, "bond_order": 0.9, "charge": 0.23}, {"atoms": "Ge2–O1", "group": "OH", "length_ang": 1.811, "bond_order": 0.74, "charge": -0.89, "hydrogen_bonds_accepted": 0, "angle_from_the_leaving_atom": 123}, {"atoms": "Ge2–O3", "group": "OH", "length_ang": 1.832, "bond_order": 0.68, "charge": -0.84, "hydrogen_bonds_accepted": 1, "angle_from_the_leaving_atom": 125}, {"atoms": "Ge2–F4", "group": "F", "length_ang": 1.94, "bond_order": 0.41, "charge": -0.64, "hydrogen_bonds_accepted": 1, "angle_from_the_leaving_atom": 93}, {"atoms": "Ge2–F6", "group": "F", "length_ang": 1.924, "bond_order": 0.42, "charge": -0.65, "hydrogen_bonds_accepted": 1, "angle_from_the_leaving_atom": 94}]}, {"point": "saddle 2", "what": "Between the two ends of its descents, Ge2–F6 forms, H17 moves from O8 to O1 and H20 moves from F6 to O8.", "unstable_mode_per_cm": "66i", "that_mode_mostly_changes": ["Ge2–F6"], "free_energy_at_25_C_kJ_per_mol": {"ωB97M-V": 72.0, "PBE0-D3(BJ)": 81.4, "r²SCAN-D4": 61.5, "LC-ωPBE-D3(BJ)": 83.6, "ωB97M-V in C-PCM": 61.3}, "energy_without_thermal_terms_by_ωB97M-V_kJ_per_mol": -6.4, "centre": "Ge2", "centre's_charge": 1.4, "centre's_neighbours": [{"atoms": "Ge2–Ge5", "group": "GeH₃, which leaves", "length_ang": 2.433, "bond_order": 0.9, "charge": 0.28}, {"atoms": "Ge2–O1", "group": "OH₂", "length_ang": 1.954, "bond_order": 0.5, "charge": -0.67, "hydrogen_bonds_accepted": 0, "angle_from_the_leaving_atom": 148}, {"atoms": "Ge2–O3", "group": "OH", "length_ang": 1.822, "bond_order": 0.7, "charge": -0.91, "hydrogen_bonds_accepted": 0, "angle_from_the_leaving_atom": 115}, {"atoms": "Ge2–F4", "group": "F", "length_ang": 1.928, "bond_order": 0.43, "charge": -0.64, "hydrogen_bonds_accepted": 1, "angle_from_the_leaving_atom": 93}, {"atoms": "Ge2–F6", "group": "F", "length_ang": 2.618, "bond_order": 0.11, "charge": -0.69, "hydrogen_bonds_accepted": 2, "angle_from_the_leaving_atom": 72}, {"atoms": "Ge2–F7", "group": "F", "length_ang": 1.867, "bond_order": 0.48, "charge": -0.66, "hydrogen_bonds_accepted": 0, "angle_from_the_leaving_atom": 96}], "other_imaginary_modes_counted_as_real_per_cm": ["7i"]}, {"point": "intermediate 2", "what": "an adduct", "molecules": "Ge₂H₆O₂F₃⁻ + 3 H₂O", "free_energy_at_25_C_kJ_per_mol": {"ωB97M-V": 34.2, "PBE0-D3(BJ)": 44.9, "r²SCAN-D4": 26.5, "LC-ωPBE-D3(BJ)": 48.3, "ωB97M-V in C-PCM": 16.7}, "energy_without_thermal_terms_by_ωB97M-V_kJ_per_mol": -48.8, "centre": "Ge2", "centre's_charge": 1.43, "centre's_neighbours": [{"atoms": "Ge2–Ge5", "group": "GeH₃, which leaves", "length_ang": 2.448, "bond_order": 0.89, "charge": 0.23}, {"atoms": "Ge2–O1", "group": "OH", "length_ang": 1.85, "bond_order": 0.66, "charge": -0.85, "hydrogen_bonds_accepted": 1, "angle_from_the_leaving_atom": 170}, {"atoms": "Ge2–O3", "group": "OH₂", "length_ang": 2.292, "bond_order": 0.25, "charge": -0.74, "hydrogen_bonds_accepted": 0, "angle_from_the_leaving_atom": 86}, {"atoms": "Ge2–F4", "group": "F", "length_ang": 1.871, "bond_order": 0.47, "charge": -0.66, "hydrogen_bonds_accepted": 0, "angle_from_the_leaving_atom": 96}, {"atoms": "Ge2–F6", "group": "F", "length_ang": 1.857, "bond_order": 0.49, "charge": -0.65, "hydrogen_bonds_accepted": 0, "angle_from_the_leaving_atom": 96}, {"atoms": "Ge2–F7", "group": "F", "length_ang": 1.959, "bond_order": 0.39, "charge": -0.64, "hydrogen_bonds_accepted": 1, "angle_from_the_leaving_atom": 91}]}, {"point": "saddle 3", "what": "Between the two ends of its descents, Ge2–Ge5 breaks.", "unstable_mode_per_cm": "74i", "that_mode_mostly_changes": ["Ge2–Ge5"], "free_energy_at_25_C_kJ_per_mol": {"ωB97M-V": 142.2, "PBE0-D3(BJ)": 147.3, "r²SCAN-D4": 124.7, "LC-ωPBE-D3(BJ)": 165.3, "ωB97M-V in C-PCM": 126.2}, "energy_without_thermal_terms_by_ωB97M-V_kJ_per_mol": 66.3, "centre": "Ge2", "centre's_charge": 1.84, "centre's_neighbours": [{"atoms": "Ge2–Ge5", "group": "GeH₃, which leaves", "length_ang": 3.608, "bond_order": 0.09, "charge": -0.37}, {"atoms": "Ge2–O1", "group": "OH", "length_ang": 1.794, "bond_order": 0.75, "charge": -0.87, "hydrogen_bonds_accepted": 0, "angle_from_the_leaving_atom": 75}, {"atoms": "Ge2–O3", "group": "OH₂", "length_ang": 1.883, "bond_order": 0.55, "charge": -0.69, "hydrogen_bonds_accepted": 0, "angle_from_the_leaving_atom": 78}, {"atoms": "Ge2–F4", "group": "F", "length_ang": 1.777, "bond_order": 0.59, "charge": -0.6, "hydrogen_bonds_accepted": 0, "angle_from_the_leaving_atom": 170}, {"atoms": "Ge2–F6", "group": "F", "length_ang": 1.807, "bond_order": 0.54, "charge": -0.61, "hydrogen_bonds_accepted": 0, "angle_from_the_leaving_atom": 75}, {"atoms": "Ge2–F7", "group": "F", "length_ang": 1.816, "bond_order": 0.54, "charge": -0.62, "hydrogen_bonds_accepted": 0, "angle_from_the_leaving_atom": 95}]}, {"point": "intermediate 3", "what": "an intermediate with the bond broken and a new group on the centre", "molecules": "GeH₃O₂F₃ + GeH₃⁻ + 3 H₂O", "free_energy_at_25_C_kJ_per_mol": {"ωB97M-V": 125.8, "PBE0-D3(BJ)": 128.8, "r²SCAN-D4": 108.4, "LC-ωPBE-D3(BJ)": 148.1, "ωB97M-V in C-PCM": 109.4}, "energy_without_thermal_terms_by_ωB97M-V_kJ_per_mol": 50.8, "centre": "Ge2", "centre's_charge": 1.88, "centre's_neighbours": [{"atoms": "Ge2–Ge5", "group": "GeH₃, which leaves", "length_ang": 4.398, "bond_order": 0, "charge": -0.34}, {"atoms": "Ge2–O1", "group": "OH₂", "length_ang": 1.944, "bond_order": 0.48, "charge": -0.7, "hydrogen_bonds_accepted": 0, "angle_from_the_leaving_atom": 42}, {"atoms": "Ge2–O3", "group": "OH", "length_ang": 1.763, "bond_order": 0.81, "charge": -0.88, "hydrogen_bonds_accepted": 0, "angle_from_the_leaving_atom": 77}, {"atoms": "Ge2–F4", "group": "F", "length_ang": 1.807, "bond_order": 0.56, "charge": -0.61, "hydrogen_bonds_accepted": 0, "angle_from_the_leaving_atom": 143}, {"atoms": "Ge2–F6", "group": "F", "length_ang": 1.775, "bond_order": 0.6, "charge": -0.58, "hydrogen_bonds_accepted": 0, "angle_from_the_leaving_atom": 67}, {"atoms": "Ge2–F7", "group": "F", "length_ang": 1.789, "bond_order": 0.57, "charge": -0.57, "hydrogen_bonds_accepted": 1, "angle_from_the_leaving_atom": 127}], "imaginary_modes_counted_as_real_per_cm": ["49i"]}, {"point": "saddle 4", "what": "Between the two ends of its descents, H19 moves from O1 to Ge5.", "unstable_mode_per_cm": "712i", "that_mode_mostly_changes": ["O1–H19", "Ge5–H19"], "free_energy_at_25_C_kJ_per_mol": {"ωB97M-V": 124.5, "PBE0-D3(BJ)": 126.8, "r²SCAN-D4": 104.8, "LC-ωPBE-D3(BJ)": 140.4, "ωB97M-V in C-PCM": 107.5}, "energy_without_thermal_terms_by_ωB97M-V_kJ_per_mol": 64.9, "note": "By ωB97M-V, with the thermal terms, it lies under a neighbouring minimum, and so is no barrier from that side.", "centre": "Ge2", "centre's_charge": 1.87, "centre's_neighbours": [{"atoms": "Ge2–Ge5", "group": "GeH₃, which leaves", "length_ang": 4.322, "bond_order": 0, "charge": -0.2}, {"atoms": "Ge2–O1", "group": "OH₂", "length_ang": 1.915, "bond_order": 0.51, "charge": -0.73, "hydrogen_bonds_accepted": 0, "angle_from_the_leaving_atom": 40}, {"atoms": "Ge2–O3", "group": "OH", "length_ang": 1.774, "bond_order": 0.77, "charge": -0.86, "hydrogen_bonds_accepted": 1, "angle_from_the_leaving_atom": 79}, {"atoms": "Ge2–F4", "group": "F", "length_ang": 1.816, "bond_order": 0.55, "charge": -0.62, "hydrogen_bonds_accepted": 0, "angle_from_the_leaving_atom": 143}, {"atoms": "Ge2–F6", "group": "F", "length_ang": 1.78, "bond_order": 0.59, "charge": -0.59, "hydrogen_bonds_accepted": 0, "angle_from_the_leaving_atom": 66}, {"atoms": "Ge2–F7", "group": "F", "length_ang": 1.784, "bond_order": 0.59, "charge": -0.59, "hydrogen_bonds_accepted": 0, "angle_from_the_leaving_atom": 127}], "other_changing_bonds": [{"atoms": "O1–H19", "length_ang": 1.166, "bond_order": 0.46}, {"atoms": "Ge5–H19", "length_ang": 1.932, "bond_order": 0.45}], "other_imaginary_modes_counted_as_real_per_cm": ["84i"]}, {"point": "the products' complex", "molecules": "GeH₂O₂F₃⁻ + GeH₄ + 3 H₂O", "free_energy_at_25_C_kJ_per_mol": {"ωB97M-V": 1.4, "PBE0-D3(BJ)": 17.7, "r²SCAN-D4": -4.0, "LC-ωPBE-D3(BJ)": 11.4, "ωB97M-V in C-PCM": -7.8}, "energy_without_thermal_terms_by_ωB97M-V_kJ_per_mol": -73.3, "centre": "Ge2", "centre's_charge": 1.85, "centre's_neighbours": [{"atoms": "Ge2–Ge5", "group": "GeH₄, which leaves", "length_ang": 5.292, "bond_order": 0, "charge": 0.39}, {"atoms": "Ge2–O1", "group": "OH", "length_ang": 1.792, "bond_order": 0.73, "charge": -0.84, "hydrogen_bonds_accepted": 1}, {"atoms": "Ge2–O3", "group": "OH", "length_ang": 1.796, "bond_order": 0.72, "charge": -0.85, "hydrogen_bonds_accepted": 1}, {"atoms": "Ge2–F4", "group": "F", "length_ang": 1.83, "bond_order": 0.52, "charge": -0.64, "hydrogen_bonds_accepted": 0}, {"atoms": "Ge2–F6", "group": "F", "length_ang": 1.857, "bond_order": 0.48, "charge": -0.61, "hydrogen_bonds_accepted": 1}, {"atoms": "Ge2–F7", "group": "F", "length_ang": 1.779, "bond_order": 0.6, "charge": -0.59, "hydrogen_bonds_accepted": 0}]}], "barrier": {"at_25_C_kJ_per_mol": {"ωB97M-V": 142.2, "PBE0-D3(BJ)": 147.3, "r²SCAN-D4": 124.7, "LC-ωPBE-D3(BJ)": 165.3, "ωB97M-V in C-PCM": 126.2}, "range_over_the_methods_kJ_per_mol": 40.6, "that_range_as_percent_of_ωB97M-V's_barrier": 29, "by_ωB97M-V_it_runs": "from the separate reactants to saddle 3", "its_parts_by_ωB97M-V_kJ_per_mol": {"energy_in_a_vacuum": 7.6, "the_continuum": 58.7, "zero_point_energy": 10.1, "thermal_enthalpy": -6.8, "minus_T_times_entropy": 72.5}, "the_same_rise_by_the_structures'_B3LYP-D4_kJ_per_mol": 180.0}, "rates": [{"celsius": 25, "barrier_by_ωB97M-V_kJ_per_mol": 142.2, "log10_of_the_rate_per_second_with_1_mol_per_L_of_etchant": {"ωB97M-V": -12.1, "PBE0-D3(BJ)": -13.0, "r²SCAN-D4": -9.0, "LC-ωPBE-D3(BJ)": -16.2, "ωB97M-V in C-PCM": -9.3}, "log10_of_the_dilute_rate_constant_from_the_separate_reactants_by_ωB97M-V_L_per_mol_s": -12.1}, {"celsius": 80, "barrier_by_ωB97M-V_kJ_per_mol": 154.8, "log10_of_the_rate_per_second_with_1_mol_per_L_of_etchant": {"ωB97M-V": -10.0, "PBE0-D3(BJ)": -10.8, "r²SCAN-D4": -7.4, "LC-ωPBE-D3(BJ)": -13.5, "ωB97M-V in C-PCM": -7.7}}], "another_path": {"mechanism": "associative: the centre takes a new group, and the bond breaks afterwards", "points": ["the reactants' complex", "saddle 1", "intermediate 1", "saddle 2", "intermediate 2", {"point": "saddle 5", "what": "Between the two ends of its descents, Ge2–Ge5 breaks and H19 moves from O1 to O9.", "unstable_mode_per_cm": "98i", "that_mode_mostly_changes": ["Ge2–Ge5"], "free_energy_at_25_C_kJ_per_mol": {"ωB97M-V": 151.2, "PBE0-D3(BJ)": 154.2, "r²SCAN-D4": 132.2, "LC-ωPBE-D3(BJ)": 175.0, "ωB97M-V in C-PCM": 137.0}, "energy_without_thermal_terms_by_ωB97M-V_kJ_per_mol": 68.9, "centre": "Ge2", "centre's_charge": 1.81, "centre's_neighbours": [{"atoms": "Ge2–Ge5", "group": "GeH₃, which leaves", "length_ang": 3.508, "bond_order": 0.11, "charge": -0.39}, {"atoms": "Ge2–O1", "group": "OH", "length_ang": 1.814, "bond_order": 0.68, "charge": -0.82, "hydrogen_bonds_accepted": 1, "angle_from_the_leaving_atom": 174}, {"atoms": "Ge2–O3", "group": "OH", "length_ang": 1.811, "bond_order": 0.7, "charge": -0.85, "hydrogen_bonds_accepted": 1, "angle_from_the_leaving_atom": 70}, {"atoms": "Ge2–F4", "group": "F", "length_ang": 1.792, "bond_order": 0.59, "charge": -0.58, "hydrogen_bonds_accepted": 0, "angle_from_the_leaving_atom": 73}, {"atoms": "Ge2–F6", "group": "F", "length_ang": 1.836, "bond_order": 0.52, "charge": -0.63, "hydrogen_bonds_accepted": 0, "angle_from_the_leaving_atom": 93}, {"atoms": "Ge2–F7", "group": "F", "length_ang": 1.858, "bond_order": 0.48, "charge": -0.6, "hydrogen_bonds_accepted": 1, "angle_from_the_leaving_atom": 84}], "other_changing_bonds": [{"atoms": "O1–H19", "length_ang": 1.569, "bond_order": 0.17}, {"atoms": "O9–H19", "length_ang": 1.022, "bond_order": 0.66}]}, {"point": "intermediate 4", "what": "an intermediate with the bond broken and a new group on the centre", "molecules": "GeH₂O₂F₃⁻ + GeH₃⁻ + H₃O⁺ + 2 H₂O", "free_energy_at_25_C_kJ_per_mol": {"ωB97M-V": 127.4, "PBE0-D3(BJ)": 127.9, "r²SCAN-D4": 106.6, "LC-ωPBE-D3(BJ)": 149.8, "ωB97M-V in C-PCM": 117.8}, "energy_without_thermal_terms_by_ωB97M-V_kJ_per_mol": 43.3, "centre": "Ge2", "centre's_charge": 1.85, "centre's_neighbours": [{"atoms": "Ge2–Ge5", "group": "GeH₃, which leaves", "length_ang": 4.591, "bond_order": 0, "charge": -0.39}, {"atoms": "Ge2–O1", "group": "OH", "length_ang": 1.814, "bond_order": 0.69, "charge": -0.83, "hydrogen_bonds_accepted": 1, "angle_from_the_leaving_atom": 115}, {"atoms": "Ge2–O3", "group": "OH", "length_ang": 1.783, "bond_order": 0.75, "charge": -0.85, "hydrogen_bonds_accepted": 1, "angle_from_the_leaving_atom": 37}, {"atoms": "Ge2–F4", "group": "F", "length_ang": 1.78, "bond_order": 0.6, "charge": -0.59, "hydrogen_bonds_accepted": 0, "angle_from_the_leaving_atom": 112}, {"atoms": "Ge2–F6", "group": "F", "length_ang": 1.854, "bond_order": 0.48, "charge": -0.61, "hydrogen_bonds_accepted": 1, "angle_from_the_leaving_atom": 56}, {"atoms": "Ge2–F7", "group": "F", "length_ang": 1.833, "bond_order": 0.52, "charge": -0.64, "hydrogen_bonds_accepted": 0, "angle_from_the_leaving_atom": 128}]}, {"point": "saddle 6", "what": "Between the two ends of its descents, H16 moves from O9 to Ge5.", "unstable_mode_per_cm": "504i", "that_mode_mostly_changes": ["Ge5–H16", "O9–H16"], "free_energy_at_25_C_kJ_per_mol": {"ωB97M-V": 116.8, "PBE0-D3(BJ)": 117.3, "r²SCAN-D4": 93.4, "LC-ωPBE-D3(BJ)": 134.4, "ωB97M-V in C-PCM": 101.2}, "energy_without_thermal_terms_by_ωB97M-V_kJ_per_mol": 46.8, "note": "By ωB97M-V, with the thermal terms, it lies under a neighbouring minimum, and so is no barrier from that side.", "centre": "Ge2", "centre's_charge": 1.85, "centre's_neighbours": [{"atoms": "Ge2–Ge5", "group": "GeH₃, which leaves", "length_ang": 4.834, "bond_order": 0, "charge": -0.22}, {"atoms": "Ge2–O1", "group": "OH", "length_ang": 1.793, "bond_order": 0.72, "charge": -0.84, "hydrogen_bonds_accepted": 1, "angle_from_the_leaving_atom": 59}, {"atoms": "Ge2–O3", "group": "OH", "length_ang": 1.785, "bond_order": 0.76, "charge": -0.87, "hydrogen_bonds_accepted": 0, "angle_from_the_leaving_atom": 168}, {"atoms": "Ge2–F4", "group": "F", "length_ang": 1.779, "bond_order": 0.59, "charge": -0.59, "hydrogen_bonds_accepted": 0, "angle_from_the_leaving_atom": 59}, {"atoms": "Ge2–F6", "group": "F", "length_ang": 1.863, "bond_order": 0.48, "charge": -0.61, "hydrogen_bonds_accepted": 1, "angle_from_the_leaving_atom": 100}, {"atoms": "Ge2–F7", "group": "F", "length_ang": 1.843, "bond_order": 0.5, "charge": -0.62, "hydrogen_bonds_accepted": 1, "angle_from_the_leaving_atom": 79}], "other_changing_bonds": [{"atoms": "Ge5–H16", "length_ang": 1.971, "bond_order": 0.41}, {"atoms": "O9–H16", "length_ang": 1.142, "bond_order": 0.49}]}, "the products' complex"], "barrier_at_25_C_kJ_per_mol": {"ωB97M-V": 151.2, "PBE0-D3(BJ)": 154.2, "r²SCAN-D4": 132.2, "LC-ωPBE-D3(BJ)": 175.0, "ωB97M-V in C-PCM": 137.0}}, "net_reaction": {"about": "That bond's reaction with the neutral reagent, between separate molecules in the continuum with no explicit water, each at 1 mol/L but for water, which is pure. Against eight measured equilibria, ωB97M-V's net reactions are 28 kJ/mol (109%) too favourable for the four in which HF replaces a borate's OH, and 6 (47%) off on average for the rest. Against the NBS tables (Wagman et al., J. Phys. Chem. Ref. Data 11, Suppl. 2, 1982), ωB97M-V in SMD hydrates a lone HF 14 kJ/mol (43%) too weakly, and a water 4 kJ/mol (16%) too strongly, which by itself makes the side with HF too high.", "smiles": "F + [OH][Ge]([OH])([F])[GeH3] >> [GeH4] + [OH][Ge]([OH])([F])[F]", "free_energy_at_25_C_kJ_per_mol": {"ωB97M-V": -14.1, "PBE0-D3(BJ)": -4.3, "r²SCAN-D4": -18.3, "LC-ωPBE-D3(BJ)": -13.7, "CCSD(T)": -9.3, "ωB97M-V in C-PCM": -21.0}, "energy_without_thermal_terms_by_ωB97M-V_kJ_per_mol": -3.9}, "other_saddles_or_held_points": {"about": "These are the structures' own B3LYP-D4 energies, with no thermal terms, above the reactants' complex. None is on the paths above.", "list": [{"between": ["the reactants' complex", "a side reaction's product"], "is_a_saddle": true, "energy_kJ_per_mol": 97.3, "changing_bonds_ang": ["O–H 1.15", "Ge–O 2.11", "Ge–F 1.97", "O–H 1.04", "F–H 0.99", "F–H 1.41", "O–H 1.51", "O–H 1.29"]}, {"between": ["the reactants' complex", "an adduct"], "is_a_saddle": true, "energy_kJ_per_mol": 118.1, "changing_bonds_ang": ["Ge–F 1.99", "Ge–F 2.58", "F–H 1.46", "O–H 1.03"]}, {"between": ["intermediate 4", "an adduct"], "is_a_saddle": true, "energy_kJ_per_mol": 156.9, "changing_bonds_ang": ["Ge–Ge 3.46"]}]}, "starts_in_the_search": 7422, "doubts": ["Some of these results are doubtful; see the notes after them."], "series": ["Ge–GeH₃, with OH or F on the centre, in which what changes is the number of F groups on the centre", "Ge(OH)₂F–GeH₃ with each etchant"], "structures_ang": {"the separate cluster": ["O 2.155 -0.549 -0.336", "Ge 0.568 0.272 -0.452", "O 1.123 1.946 -0.140", "F 0.246 0.279 -2.225", "Ge -1.378 -0.630 0.718", "H 2.073 -1.516 -0.297", "H 0.387 2.571 -0.043", "H -1.599 -2.041 0.162", "H -1.027 -0.641 2.210", "H -2.547 0.309 0.402"], "the reactants' complex": ["O 0.542 1.902 -1.004", "Ge 1.549 0.448 -0.802", "O 0.592 -1.039 -1.024", "F 1.882 0.437 0.991", "Ge 3.668 0.478 -1.995", "F -3.540 -1.834 -1.913", "F -1.980 -0.971 -0.371", "O -1.548 -1.736 2.147", "O -1.738 1.588 0.425", "O -0.347 0.709 2.697", "H -0.320 1.839 -0.503", "H -0.365 -0.967 -0.772", "H 4.414 -0.806 -1.613", "H 3.346 0.526 -3.493", "H 4.421 1.732 -1.534", "H -1.783 -1.513 1.214", "H -1.947 0.685 0.094", "H 0.495 0.631 2.210", "H -1.311 1.410 1.296", "H -2.875 -1.466 -1.253", "H -0.761 -0.182 2.606", "H -2.396 -1.873 2.596"], "saddle 1": ["O 0.567 -2.569 1.854", "Ge 0.711 -1.939 0.178", "O 2.168 -0.876 0.047", "F 1.384 -3.471 -0.514", "Ge -1.170 -1.269 -1.213", "F -2.471 0.604 1.846", "F -0.240 0.013 1.580", "O -2.146 2.837 0.115", "O 2.041 1.173 -1.767", "O 0.584 2.287 0.375", "H 0.193 -1.847 2.391", "H 2.995 -1.344 0.251", "H -2.445 -1.563 -0.417", "H -1.012 0.222 -1.518", "H -1.102 -2.119 -2.490", "H -1.477 0.317 1.734", "H -1.167 2.732 0.108", "H -2.436 2.109 0.697", "H 1.443 0.884 -2.472", "H 2.153 0.378 -1.193", "H 0.364 1.447 0.840", "H 1.062 1.995 -0.432"], "intermediate 1": ["O 2.859 -1.112 -1.411", "Ge 1.286 -0.578 -0.689", "O 1.009 -1.297 0.974", "F 2.199 0.871 0.223", "Ge -0.245 0.951 -1.812", "F 0.472 -2.153 -1.435", "F -2.781 -0.356 1.227", "O 0.503 2.509 1.514", "O -2.231 -2.185 -0.839", "O -0.739 0.225 2.320", "H 3.553 -0.482 -1.163", "H -0.070 -0.382 1.897", "H 0.521 2.238 -2.163", "H -1.411 1.284 -0.870", "H -0.778 0.287 -3.093", "H -1.894 -0.069 1.705", "H 0.011 3.000 0.838", "H 1.173 1.988 1.010", "H -1.274 -2.168 -1.045", "H -2.355 -1.526 -0.129", "H -0.414 1.130 2.069", "H 0.605 -2.174 0.872"], "saddle 2": ["O 1.798 -0.530 0.022", "Ge 0.645 0.922 -0.597", "O 1.835 1.688 -1.745", "F 0.085 -0.355 -1.928", "Ge -1.535 1.997 -0.497", "F -0.810 -0.383 1.145", "F 1.391 1.824 0.858", "O 1.180 -1.132 2.466", "O 1.303 -2.667 -1.462", "O -3.338 -0.604 1.652", "H 1.692 -1.392 -0.484", "H 1.669 1.377 -2.648", "H -1.512 3.188 -1.482", "H -1.799 2.523 0.922", "H -2.630 1.012 -0.930", "H 2.013 -2.891 -2.082", "H 1.700 -0.749 1.010", "H 1.428 -0.466 3.125", "H 0.735 -2.024 -1.939", "H 0.282 -0.843 2.103", "H -3.768 0.015 1.044", "H -2.365 -0.512 1.448"], "intermediate 2": ["O -0.913 -0.105 2.349", "Ge -0.408 -1.114 0.883", "O -1.121 0.692 -0.336", "F -2.192 -1.670 0.777", "Ge 0.280 -2.071 -1.262", "F 0.101 -2.569 1.919", "F 1.343 -0.269 1.123", "O 0.821 2.083 -1.639", "O -2.442 2.020 1.731", "O 2.931 0.534 -0.832", "H -3.384 1.795 1.760", "H -1.612 1.323 0.235", "H 0.315 -1.014 -2.382", "H -0.700 -3.191 -1.672", "H 1.689 -2.683 -1.118", "H 3.078 -0.220 -1.423", "H 0.683 2.009 -2.596", "H -0.410 1.212 -0.796", "H -1.971 1.227 2.101", "H 1.633 1.548 -1.452", "H -0.110 0.295 2.717", "H 2.390 0.169 -0.088"], "saddle 3": ["O -0.512 -0.083 2.974", "Ge -1.331 -0.421 1.414", "O -1.443 -0.397 -0.465", "F -2.919 -1.118 1.800", "Ge 1.583 1.510 0.519", "F -1.918 1.287 1.346", "F -0.504 -2.027 1.228", "O -0.095 -2.000 -1.894", "O -1.259 1.826 -1.749", "O 2.202 -1.668 -0.540", "H 0.070 -0.824 3.208", "H -0.900 -1.089 -1.019", "H 1.028 2.558 -0.570", "H 3.110 1.936 0.298", "H 1.347 2.484 1.759", "H -0.439 2.207 -1.369", "H 0.803 -1.970 -1.464", "H -0.399 -2.917 -1.802", "H -1.956 2.467 -1.538", "H -1.413 0.510 -0.939", "H 2.989 -1.472 -1.072", "H 1.957 -0.799 -0.128"], "intermediate 3": ["O -0.477 -1.014 -0.791", "Ge -0.831 0.597 -1.819", "O 0.050 1.723 -0.788", "F -1.335 1.902 -2.964", "Ge 2.634 -1.780 -0.522", "F -0.028 -0.246 -3.159", "F -2.558 0.276 -1.477", "O -3.289 0.839 1.211", "O -1.064 -0.710 1.705", "O 1.247 0.812 1.524", "H 1.986 0.216 1.286", "H 0.467 1.321 0.014", "H 3.253 -3.160 -0.023", "H 3.252 -0.911 0.680", "H 3.798 -1.435 -1.552", "H -3.184 0.769 0.244", "H -1.849 -0.112 1.658", "H -0.295 -0.124 1.877", "H 0.523 -1.305 -0.784", "H -3.184 1.784 1.403", "H -0.751 -0.947 0.197", "H 1.635 1.505 2.080"], "saddle 4": ["O -0.708 -1.203 -0.418", "Ge -0.951 0.212 -1.686", "O 0.106 1.409 -0.914", "F -1.340 1.352 -3.044", "Ge 2.156 -2.335 -0.094", "F -0.280 -0.922 -2.883", "F -2.683 0.193 -1.261", "O 1.173 0.802 1.498", "O -1.189 3.806 -0.316", "O -1.233 -0.482 2.147", "H -2.001 0.088 2.311", "H 0.506 1.117 -0.049", "H 2.451 -3.717 0.614", "H 3.068 -1.414 0.825", "H 3.143 -2.475 -1.320", "H 1.820 0.089 1.354", "H -1.778 3.982 -1.065", "H -0.734 2.967 -0.553", "H 0.362 -1.657 -0.331", "H 0.391 0.349 1.883", "H -0.974 -0.958 0.509", "H -1.304 -1.202 2.794"], "the products' complex": ["O 0.436 -0.297 1.661", "Ge 2.094 -0.389 0.986", "O 2.773 0.736 -0.238", "F 2.707 0.646 2.366", "Ge -3.124 -1.085 0.440", "F 1.514 -1.479 -0.401", "F 3.129 -1.728 1.534", "O 0.660 1.855 -1.750", "O -0.253 -0.728 -2.347", "O -0.747 2.146 0.676", "H 0.334 -1.071 -1.640", "H 3.241 1.461 0.209", "H -1.820 -1.898 0.552", "H -4.320 -2.053 0.473", "H -3.216 -0.099 1.615", "H -0.395 1.351 1.125", "H -0.308 2.115 -0.204", "H 0.257 1.016 -2.070", "H -1.150 -0.832 -1.995", "H 1.464 1.544 -1.282", "H -0.158 -0.899 1.181", "H -3.119 -0.312 -0.891"], "saddle 5": ["O -1.711 -0.216 1.237", "Ge -0.402 -1.158 0.407", "O 1.172 -0.289 0.631", "F -1.128 -2.589 -0.390", "Ge 2.126 -2.717 -1.461", "F -0.106 -2.235 1.864", "F -0.745 -0.257 -1.182", "O 1.141 2.338 1.215", "O -1.396 2.337 1.023", "O -1.565 2.281 -1.535", "H -0.373 2.426 1.163", "H 1.804 -0.778 0.048", "H 1.537 -2.782 -2.943", "H 1.962 -4.277 -1.164", "H 3.659 -2.813 -1.906", "H -1.535 2.439 0.011", "H 1.263 1.374 1.004", "H 1.491 2.459 2.111", "H -1.584 1.347 1.190", "H -2.459 2.315 -1.908", "H -1.847 -0.537 2.143", "H -1.303 1.332 -1.558"], "intermediate 4": ["O -2.110 0.533 1.454", "Ge -1.347 -1.105 1.292", "O 0.408 -1.300 1.048", "F -2.388 -2.547 1.363", "Ge 1.866 -1.446 -1.969", "F -1.712 -1.023 -0.524", "F -1.138 -1.207 3.110", "O 1.628 1.175 1.252", "O -0.489 2.226 0.276", "O -0.727 1.060 -1.970", "H 0.403 1.894 0.678", "H 0.694 -1.426 0.094", "H 1.621 -2.340 -3.275", "H 3.456 -1.399 -2.144", "H 1.640 -0.056 -2.757", "H -0.528 1.839 -0.688", "H 1.814 1.429 2.170", "H 1.291 0.246 1.294", "H -1.191 1.688 0.769", "H -1.133 0.254 -1.576", "H -2.202 0.759 2.395", "H 0.143 0.748 -2.293"], "saddle 6": ["O 1.165 0.640 -0.874", "Ge -0.144 0.190 -2.014", "O -0.064 0.437 -3.780", "F -1.582 -0.581 -1.303", "Ge -0.962 0.299 2.749", "F 0.605 -1.507 -2.184", "F -0.983 1.823 -1.848", "O 0.283 2.955 0.352", "O 1.416 -0.963 1.197", "O 0.698 -3.159 -0.048", "H 0.968 1.505 -0.430", "H 0.340 -0.337 -4.206", "H -2.438 0.042 2.239", "H -0.989 1.888 2.646", "H -1.240 0.195 4.303", "H 0.549 -0.567 1.826", "H -0.429 2.888 -0.312", "H -0.121 2.615 1.173", "H 1.129 -1.863 0.831", "H 0.583 -2.675 -0.897", "H 1.403 -0.354 0.391", "H -0.188 -3.472 0.189"]}, "notes_on_the_results": {"doubts": ["For saddle 1: the surface is so flat that the vibrations don't confirm it as a saddle.", "The structures' own method gives a barrier 38 kJ/mol higher, so ωB97M-V's own saddle may lie elsewhere."]}, "run_times": ["search by a learned potential (OrbMol-v2) plus a model of solvation, 2 runs (12 to 22 atoms): 333 to 1,075 s each on 16 vCPUs (AMD EPYC, Intel Xeon).", "convergence of saddles, with the descents to their ends, by B3LYP-D4 in C-PCM water, in PySCF, 10 runs (22 atoms): 434 to 753 s each on 8 vCPUs (AMD EPYC, Intel Xeon).", "relaxation of the lowest candidates by B3LYP-D4 in C-PCM water, in PySCF, 6 runs (22 atoms): 329 to 1,307 s each on 8 vCPUs (AMD EPYC, Intel Xeon).", "vibrations by B3LYP-D4 in C-PCM water, in PySCF, 12 runs (22 atoms): 524 to 861 s each on 16 vCPUs (AMD EPYC, Intel Xeon).", "def2-TZVPD single points in PySCF, in four functionals in SMD water, and in ωB97M-V also in C-PCM and a vacuum, 18 runs (2 to 22 atoms): 11 to 1,132 s each on 4 vCPUs (AMD EPYC, Intel Xeon).", "search by a learned potential (OrbMol-v2) plus a model of solvation, 4 runs (2 to 10 atoms): 11 to 206 s each on 4 vCPUs (AMD EPYC).", "relaxation of the lowest candidates by B3LYP-D4 in C-PCM water, in PySCF, 5 runs (2 to 12 atoms): 12 to 233 s each on 4 vCPUs (AMD EPYC).", "vibrations by B3LYP-D4 in C-PCM water, in PySCF, 5 runs (2 to 12 atoms): 7 to 189 s each on 4 vCPUs (AMD EPYC)."]}